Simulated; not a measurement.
{"material": "amorphous Sc₀.₈Zr₀.₂O₁.₃₇N₀.₁₅ on GaN", "family": "amorphous insulators on GaN and silicon carbide", "design": {"channel": "GaN", "host": "Sc", "guest": "Zr", "share": 0.2, "nitrogen": 0.1}, "what": "one cell of amorphous Sc₀.₈Zr₀.₂O₁.₃₇N₀.₁₅", "formula": "Sc32Zr8N6O55", "method": "Quenched from the melt with the learned potential PET-MAD, which also gave the vibrations, and relaxed with its cell in r²SCAN (our DFT code). The gap with vibrations is from one snapshot, so its difference from the gap at rest is noisy. A gap is at Γ. It passes over one filled level for every 20 anions, and up to as many empty ones that are spread over fewer than ten atoms. The optical permittivity is from r²SCAN in VASP.", "check_against_measurements": {"summary": "Barriers for holes were compared with 18 photoemission values from three groups, mostly of simple oxides on GaN. A change of insulator within one group's values was 0.63 eV off, against 1.03 eV for predicting no change, but among the metal oxides alone it was hardly better than predicting no change. Barriers for electrons failed the same check (1.6 eV off, no better than no change), and oxynitrides, the interface's own dipole and the other properties are unchecked.", "properties": {"barrier for holes": {"bar": "missed, with an error in a change of 0.63 eV, where 0.5 was allowed and predicting no change gives 1.03", "least_change_taken_as_resolved": "0.65 eV"}}, "failed": {"barrier for electrons": "an error in a change of 1.63 eV, against a bar of 0.50 and 1.60 for predicting no change"}}, "known_limit": "Against 12 measured cases on GaN and SiC, ten of this method's conduction edges were within about 0.8 eV, as often high as low. MgO's was about 3 eV too low, and that of an oxide of Al and Ti 1.5 eV too high. So a change in the barrier for electrons between insulators was no better than predicting none.", "caveats": ["By our own rule, a cell is partly crystallised if its cations' strongest Bragg peak is over half a perfect crystal's. Glassy ones have 0.15 to 0.4 of it, and some lie between.", "The hybrid's gaps of these glasses can miss those of real films by about 2 eV either way. Silica's is 9.9 eV against a measured 8.9 (Afanas'ev and Stesmans, 2000), and MgO's barriers on GaN are 2.3 eV for holes and 0.1 for electrons, against a measured 1.2 and 2.8 (Supardan and colleagues, 2019)."], "quench_ps": 13.8, "partly_crystallised": false, "gap_ev": {"r2scan": 3.368, "hse06": 4.361, "dielectric_dependent_pbe0": 4.849, "dielectric_dependent_pbe0_with_vibrations": 4.858}, "cations": {"Sc": {"anions_around": 5.781, "median_bond_angstrom": 2.124}, "Zr": {"anions_around": 6.375, "median_bond_angstrom": 2.142}}, "largest_force_left_ev_angstrom": 0.033, "structure_from_learned_potential": {"lattice_angstrom": [[10.791, 0.0, 0.0], [0.0, 10.791, 0.0], [0.0, 0.0, 10.791]], "sites_fractional": [["Sc", 0.1507, 0.0427, 0.5968], ["Sc", 0.8658, 0.7125, 0.3789], ["O", 0.3145, 0.1203, 0.4986], ["Zr", 0.1384, 0.5587, 0.8892], ["Sc", 0.0656, 0.5113, 0.4324], ["O", 0.9663, 0.0222, 0.6727], ["O", 0.1926, 0.9594, 0.7878], ["Sc", 0.2028, 0.995, 0.1117], ["O", 0.6285, 0.2005, 0.598], ["O", 0.5289, 0.7602, 0.9472], ["Sc", 0.7489, 0.1473, 0.0068], ["N", 0.2881, 0.1644, 0.2284], ["O", 0.3531, 0.9602, 0.9861], ["Sc", 0.1099, 0.6923, 0.1567], ["Sc", 0.0236, 0.1045, 0.8332], ["Sc", 0.1985, 0.2837, 0.1004], ["Zr", 0.9191, 0.4331, 0.1559], ["Zr", 0.3576, 0.4849, 0.3515], ["O", 0.2682, 0.6847, 0.9842], ["O", 0.4271, 0.225, 0.745], ["Sc", 0.8081, 0.3761, 0.8441], ["O", 0.7232, 0.8692, 0.3866], ["O", 0.1936, 0.4146, 0.296], ["O", 0.158, 0.1371, 0.9781], ["O", 0.9393, 0.6199, 0.5343], ["Zr", 0.8331, 0.985, 0.542], ["O", 0.9049, 0.776, 0.738], ["N", 0.3225, 0.3762, 0.4997], ["Sc", 0.3167, 0.5481, 0.628], ["O", 0.5002, 0.5104, 0.9495], ["Sc", 0.7994, 0.8925, 0.8396], ["Sc", 0.4617, 0.2288, 0.1729], ["N", 0.1936, 0.6269, 0.5043], ["Sc", 0.6503, 0.4797, 0.2685], ["Sc", 0.6856, 0.6595, 0.0312], ["O", 0.5273, 0.9132, 0.2252], ["O", 0.8127, 0.0597, 0.1725], ["O", 0.7885, 0.8088, 0.0153], ["N", 0.2367, 0.445, 0.7691], ["Sc", 0.3971, 0.5898, 0.0851], ["Sc", 0.8374, 0.6101, 0.7018], ["O", 0.1851, 0.8757, 0.5208], ["O", 0.2648, 0.4446, 0.0125], ["O", 0.456, 0.8719, 0.4629], ["Sc", 0.6087, 0.5384, 0.5483], ["O", 0.0337, 0.5554, 0.0501], ["O", 0.0433, 0.0309, 0.2], ["O", 0.7617, 0.5306, 0.1312], ["O", 0.7574, 0.4448, 0.6238], ["O", 0.6479, 0.6965, 0.6538], ["Sc", 0.9276, 0.9163, 0.1004], ["O", 0.9496, 0.8511, 0.4802], ["Sc", 0.2978, 0.7565, 0.4171], ["Sc", 0.0757, 0.3493, 0.6945], ["O", 0.5187, 0.1503, 0.3495], ["O", 0.3812, 0.234, 0.9839], ["Sc", 0.7458, 0.2987, 0.4901], ["O", 0.5565, 0.6493, 0.1842], ["O", 0.9758, 0.5722, 0.2853], ["Sc", 0.5963, 0.1186, 0.7578], ["O", 0.4877, 0.4841, 0.6984], ["O", 0.6929, 0.9555, 0.6713], ["O", 0.406, 0.7261, 0.7166], ["O", 0.0342, 0.286, 0.1948], ["O", 0.5925, 0.1197, 0.1115], ["O", 0.6533, 0.0059, 0.9081], ["O", 0.8507, 0.318, 0.0171], ["Sc", 0.5281, 0.8558, 0.6357], ["Sc", 0.553, 0.6258, 0.8058], ["Sc", 0.5359, 0.9332, 0.0339], ["Zr", 0.301, 0.816, 0.848], ["O", 0.6984, 0.6167, 0.3898], ["O", 0.8946, 0.0223, 0.9364], ["O", 0.7312, 0.5727, 0.863], ["O", 0.1004, 0.8489, 0.0466], ["N", 0.0653, 0.103, 0.4337], ["O", 0.5826, 0.3898, 0.4351], ["O", 0.9376, 0.2576, 0.7791], ["O", 0.4402, 0.9774, 0.7536], ["O", 0.4673, 0.4174, 0.2073], ["Sc", 0.3835, 0.0202, 0.3504], ["Sc", 0.9299, 0.1611, 0.2895], ["Sc", 0.0638, 0.7501, 0.6098], ["Zr", 0.3957, 0.3833, 0.8606], ["O", 0.0501, 0.3469, 0.5119], ["O", 0.1647, 0.7042, 0.7687], ["O", 0.2493, 0.8946, 0.2795], ["O", 0.1731, 0.185, 0.7284], ["N", 0.7938, 0.1207, 0.4233], ["O", 0.9736, 0.7993, 0.2458], ["Sc", 0.6682, 0.0401, 0.2904], ["Sc", 0.0765, 0.9287, 0.3569], ["O", 0.9801, 0.4999, 0.7873], ["Sc", 0.5738, 0.7642, 0.3385], ["Zr", 0.3122, 0.1055, 0.845], ["Sc", 0.4605, 0.2474, 0.5323], ["Zr", 0.1929, 0.2466, 0.3998], ["O", 0.4494, 0.627, 0.4511], ["O", 0.2852, 0.6434, 0.2443], ["O", 0.8058, 0.3555, 0.3019], ["O", 0.6741, 0.2506, 0.8619]]}, "structure_after_r2scan": {"lattice_angstrom": [[10.852, 0.244, 0.066], [0.244, 10.945, -0.152], [0.066, -0.152, 10.688]], "sites_fractional": [["Sc", 0.1543, 0.0381, 0.59], ["Sc", 0.8651, 0.7055, 0.3664], ["O", 0.3112, 0.1074, 0.4932], ["Zr", 0.1304, 0.552, 0.8911], ["Sc", 0.0677, 0.505, 0.4415], ["O", 0.9657, 0.0153, 0.6713], ["O", 0.1961, 0.967, 0.7771], ["Sc", 0.2099, 0.0105, 0.1113], ["O", 0.6257, 0.2048, 0.592], ["O", 0.5617, 0.767, 0.9607], ["Sc", 0.7486, 0.1485, 0.0034], ["N", 0.2901, 0.1595, 0.2221], ["O", 0.3555, 0.9602, 0.978], ["Sc", 0.1092, 0.6472, 0.1731], ["Sc", 0.0323, 0.1016, 0.8343], ["Sc", 0.1992, 0.293, 0.1033], ["Zr", 0.9075, 0.4241, 0.1614], ["Zr", 0.3593, 0.4754, 0.3749], ["O", 0.2419, 0.675, 0.0058], ["O", 0.4273, 0.2318, 0.7407], ["Sc", 0.805, 0.3749, 0.8404], ["O", 0.7321, 0.8694, 0.3647], ["O", 0.2017, 0.4077, 0.2914], ["O", 0.162, 0.1475, 0.9773], ["O", 0.9336, 0.6186, 0.5291], ["Zr", 0.8386, 0.9865, 0.5339], ["O", 0.9043, 0.7695, 0.7308], ["N", 0.3137, 0.3535, 0.4967], ["Sc", 0.3092, 0.5874, 0.6564], ["O", 0.4922, 0.5151, 0.9536], ["Sc", 0.8071, 0.9008, 0.8281], ["Sc", 0.4611, 0.2307, 0.1759], ["N", 0.192, 0.6212, 0.5083], ["Sc", 0.6428, 0.4944, 0.2726], ["Sc", 0.7113, 0.6707, 0.0305], ["O", 0.5316, 0.9192, 0.2196], ["O", 0.8185, 0.059, 0.1647], ["O", 0.8151, 0.809, 0.9973], ["N", 0.2358, 0.447, 0.7682], ["Sc", 0.3928, 0.5773, 0.1018], ["Sc", 0.8346, 0.6063, 0.6991], ["O", 0.1791, 0.8669, 0.517], ["O", 0.2646, 0.4419, 0.0133], ["O", 0.4584, 0.8636, 0.4625], ["Sc", 0.5979, 0.5435, 0.559], ["O", 0.0288, 0.5263, 0.0518], ["O", 0.0462, 0.0227, 0.1959], ["O", 0.7772, 0.566, 0.1639], ["O", 0.7523, 0.4427, 0.6246], ["O", 0.643, 0.6964, 0.6685], ["Sc", 0.9414, 0.9166, 0.0841], ["O", 0.9492, 0.8432, 0.4652], ["Sc", 0.2992, 0.7505, 0.4179], ["Sc", 0.0809, 0.345, 0.6947], ["O", 0.5163, 0.1486, 0.3503], ["O", 0.3864, 0.2344, 0.9812], ["Sc", 0.7323, 0.302, 0.4845], ["O", 0.5466, 0.6477, 0.1934], ["O", 0.9866, 0.5636, 0.2892], ["Sc", 0.601, 0.1211, 0.7497], ["O", 0.4784, 0.4979, 0.7075], ["O", 0.6969, 0.9546, 0.6593], ["O", 0.3995, 0.744, 0.7482], ["O", 0.0338, 0.2837, 0.2054], ["O", 0.5956, 0.1222, 0.1111], ["O", 0.6571, 0.0087, 0.9023], ["O", 0.8321, 0.3251, 0.0235], ["Sc", 0.5236, 0.855, 0.6456], ["Sc", 0.5481, 0.634, 0.8231], ["Sc", 0.5375, 0.9406, 0.0263], ["Zr", 0.252, 0.8218, 0.8783], ["O", 0.6901, 0.6256, 0.4023], ["O", 0.8953, 0.03, 0.9293], ["O", 0.7333, 0.567, 0.8702], ["O", 0.1127, 0.8856, 0.9984], ["N", 0.0651, 0.0944, 0.4292], ["O", 0.5693, 0.4035, 0.4334], ["O", 0.9485, 0.2598, 0.7883], ["O", 0.4534, 0.0002, 0.7416], ["O", 0.4625, 0.4191, 0.2095], ["Sc", 0.3895, 0.0124, 0.3425], ["Sc", 0.9333, 0.1538, 0.288], ["Sc", 0.0544, 0.7488, 0.6039], ["Zr", 0.3956, 0.3871, 0.8593], ["O", 0.0495, 0.3417, 0.5112], ["O", 0.1606, 0.6955, 0.7669], ["O", 0.2584, 0.8954, 0.2746], ["O", 0.1778, 0.1834, 0.7221], ["N", 0.7936, 0.1215, 0.418], ["O", 0.992, 0.7876, 0.2239], ["Sc", 0.6736, 0.042, 0.283], ["Sc", 0.0819, 0.9192, 0.3481], ["O", 0.9781, 0.4995, 0.7823], ["Sc", 0.5803, 0.7745, 0.334], ["Zr", 0.3182, 0.1106, 0.8387], ["Sc", 0.4501, 0.231, 0.5333], ["Zr", 0.1903, 0.2407, 0.3943], ["O", 0.4337, 0.6217, 0.4813], ["O", 0.2818, 0.6338, 0.2596], ["O", 0.7922, 0.3604, 0.3017], ["O", 0.6791, 0.2499, 0.8553]]}, "run_times": ["r²SCAN and HSE06 on the channel's crystal in our DFT code (4 atoms): 11 s on 16 vCPUs (Intel Xeon).", "melt, quench and vibrations of the glass with PET-MAD, 6 runs (101 atoms): 845 to 1,764 s each on 4 vCPUs (AMD EPYC, Intel Xeon).", "r²SCAN relaxation of the glass in our DFT code, 6 runs (101 atoms): 99 to 674 s each on 16 vCPUs (AMD EPYC, Intel Xeon).", "levels of the glass in our DFT code, once with HSE06 and twice with dielectric-dependent PBE0, 6 runs (101 atoms): 219 to 542 s each on 16 vCPUs (AMD EPYC, Intel Xeon).", "melt and quench of the insulator on the channel with PET-MAD, 10 runs (290 atoms): 851 to 1,821 s each on 16 vCPUs (AMD EPYC, Intel Xeon).", "r²SCAN relaxation of the stack in our DFT code, 10 runs (380 atoms): 375 to 985 s each on 16 vCPUs (AMD EPYC, Intel Xeon)."]}